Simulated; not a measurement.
{"formula": "SrCu2As2", "space_group": "I4/mmm", "property": "thermal expansion", "method": {"name": "harmonic phonons by finite displacements in r²SCAN", "program": "Our DFT code for the forces and phonopy 4.13 for the interpolation, with our own scripts for the force constants and sums", "known_error": "In our tests of r²SCAN, 11 of 136 crystals with a measured structure had an imaginary mode, and in 7 crystals whose lowest mode was at 20i to 73i cm⁻¹, VASP's lay within 9 cm⁻¹ of it."}, "notes": ["The electrons are smeared by 0.15 eV, which weakens any anomaly that comes from the Fermi surface.", "In a metal an imaginary mode can depend on the functional: in our test on a compound without moments, one of about 70i cm⁻¹ in r²SCAN was a real 75 in PBEsol.", "The k-points can move a metal's low modes far: in our tests a denser mesh raised one by half in one metal, and made a large imaginary one real in another.", "Wavevectors q are in the reciprocal axes of the conventional cell.", "The remaining notes are on the crystal's structure and ground state.", "A real form can lie above another if it is made at high pressure or temperature. DFT can also misrank two forms, as r²SCAN puts rutile above anatase, and hcp Co above bcc."], "caution": "Some of these results are doubtful; see the notes after them.", "structure": {"cell": {"a": 4.18, "c": 10.861}, "sites": [["Sr", "2a", 0, 0, 0], ["Cu", "4d", 0, 0.5, 0.25], ["As", "4e", 0, 0, 0.3699]], "relaxed_in": "r²SCAN", "starting_structure": "a calculated one from the Materials Project"}, "values": {"mean_linear_expansion_at_300_K_1e-6_per_K": null}, "ground_state": {"method": "r²SCAN", "program": "our DFT code", "energy_above_hull_meV_per_atom": 11, "magnetic_order": "none"}, "notes_on_the_results": {"notes": ["No expansion was calculated, since the quasi-harmonic approximation needs every phonon to be real.", "The imaginary modes weren't calculated again with more k-points, although too few can make one where the bands are steep.", "There are imaginary modes at 3 of the 4 wavevectors that were calculated. The lowest calculated mode is 44i cm⁻¹ at the zone-boundary point q = (0, 0, 1). It has 74% of its kinetic energy on As and 26% on Cu, and moves the atoms mostly along c. As moves furthest. So the crystal, as calculated, would distort at 0 K, unless zero-point motion prevents it. Heat can make such a structure stable, which harmonic phonons can't show.", "The remaining notes are on the crystal's structure and ground state.", "The crystal lies 11 meV per atom above another structure of this formula, one built by analogy with a form of SrCu₂Sb₂, in space group P4/nmm."]}, "run_times": {"this_property": ["Our DFT code, r²SCAN single point, 12 runs: from 8 s (5 atoms, 1,152 k-points) to 2.5 min (10 atoms, 576 k-points) on 4 vCPUs, summing to 17 min.", "Our DFT code, r²SCAN single point, 4 runs (10 atoms, 576 k-points): 26 to 51 s each on 16 vCPUs, summing to 2.5 min.", "Our DFT code, r²SCAN single point, 2 runs (10 atoms, 576 k-points): 4 s each on one H100 GPU.", "phonopy, phonon spectrum and thermal properties from given force constants (5 atoms): 2 s on 4 vCPUs (AMD EPYC).", "phonopy, phonon density of states from given force constants (5 atoms): 2 s on 4 vCPUs (AMD EPYC).", "Together these used 1.8 vCPU-hours and 7 s of an H100."]}}